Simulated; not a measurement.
{"formula": "CuPtO4", "space_group": "I4_1md", "property": "band gap", "method": {"name": "HSE06, without phonons or spin–orbit coupling", "program": "dft", "known_error": "In our tests HSE06 and r²SCAN disagreed on which magnets are half-metals, as on Co₂MnSi and Co₂FeSi, and we have no test of one spin's gap against measurement."}, "notes": ["HSE06 exaggerates a metal's splitting of the spins, and can make a half-metal of one that really has no such gap, or no moments.", "The calculation keeps the crystal's symmetry, so it could miss a gap that needs orbitals or charges to order, or atoms to pair.", "Spin–orbit coupling, which is left out, can open a gap in a partly filled 4d or 5d shell.", "The remaining notes are on the crystal's structure and ground state.", "Without a U, r²SCAN can turn an insulating oxide or halide with moments into a metal.", "The magnetic orders were compared without spin–orbit coupling, which is strong on Pt, and can change which is lowest.", "r²SCAN can give a metal moments that are too large, or that the real one lacks, and can choose the wrong order."], "caution": "Some of these results are doubtful; see the notes after them.", "values": {"band_gap_eV": 0.0, "gap_of_one_spin_eV": 1.67, "sizes_of_the_largest_moments_within_atomic_spheres_μB": {"Cu": 1.06, "Pt": 0.32, "O": 0.28}}, "structure": {"cell": {"a": 6.315, "c": 6.17}, "sites": [["Cu", "4a", 0, 0, 0], ["Pt", "4a", 0, 0, 0.4862], ["O", "8b", 0, 0.1933, 0.7411], ["O", "8b", 0, 0.1949, 0.239]], "relaxed_in": "r²SCAN", "starting_structure": "a calculated one from the Alexandria database"}, "ground_state": {"method": "r²SCAN", "program": "dft", "energy_above_hull_meV_per_atom": 61, "band_gap_eV": 0.0, "band_gap_with_spin_orbit_eV": 0.0, "magnetic_order": "ferrimagnetic"}, "notes_on_the_results": {"notes": ["The valence and conduction bands overlap, by at least 0.34 eV.", "It is a half-metal in HSE06: the majority spin has a gap of 1.67 eV, with the Fermi level about 0.6 eV above the gap's lower edge.", "HSE06's state is the lower of two that were found with the d or f orbitals filled differently, by 6 meV per atom.", "In r²SCAN it isn't a half-metal.", "The remaining notes are on the crystal's structure and ground state.", "Spin–orbit coupling takes the ground state's density of states at the Fermi level from 0.18 to 0.23 per eV per atom."]}, "run_times": {"this_property": ["HSE06 single point with band energies, 2 runs (12 atoms, 108 k-points, bands at 9 k-points, spin-polarised): 68 to 72 s each on 16 vCPUs.", "PBEsol+U single point, 6 runs (12 atoms, 3×3×3 k-mesh, spin-polarised): 5 to 10 s each on 4 vCPUs (AMD EPYC), summing to 48 s.", "PBEsol+U search for the lowest filling of the orbitals (12 atoms, 3×3×3 k-mesh, spin-polarised, light settings): 9 s on 4 vCPUs (AMD EPYC).", "Together these used 41 vCPU-minutes."]}}